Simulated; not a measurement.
{"formula": "Sr3Mg4Si4", "space_group": "Immm", "property": "relaxed structure and formation energy", "method": {"name": "r²SCAN", "program": "dft", "known_error": "On alloys and other crystals with few anions or none in our tests, it missed measured formation enthalpies by 0.05 eV per atom and volumes by 1.5% on average. Its competing phases and elements may have used any of our builds. Put on one zero, their energies agreed within 0.13 meV per atom in nine of ten, but about one magnetic run in fifty ended in another state."}, "notes": ["A learned potential took the relaxation's first steps, and DFT finished it. No distortion of lower symmetry was looked for, except any that an order of spins or orbitals brings, so the crystal may be unstable against one.", "The hull is built from a list of measured and predicted phases of these elements, in the same method. Most of those were relaxed by a learned potential and then loosely by DFT, which in a few left the potential's cell as it was.", "The states at the Fermi level are averaged over about 0.1 eV.", "A label such as Sr1 counts that element's sites, in the structure's order.", "The formation energy is relative to fcc Sr (ferromagnetic in r²SCAN, unlike the real metal; the moments lower that metal by about 8 meV per Sr atom), hcp Mg and diamond Si.", "Our list of phases has no other structure of this formula, so none was compared."], "values": {"formation_energy_eV_per_atom": -0.417, "energy_above_hull_meV_per_atom": 17, "cohesive_energy_eV_per_atom": 3.23, "band_gap_eV": 0.0, "states_at_fermi_level_per_eV_per_atom": 0.08, "unenhanced_sommerfeld_coefficient_mJ_per_K2_per_mol_of_atoms": 0.2, "density_g_per_cm3": 3.0, "volume_Å3_per_atom": 23.76, "magnetic_order": "none", "dimensions_of_bonding": 3, "is_polar": false, "nearest_neighbours_Å": {"Si–Si": 2.49, "Mg–Si": 2.78, "Sr–Si": 3.2}, "neighbours": {"Sr1": "6 Si (2 at 3.31 and 4 at 3.36 Å), 8 Mg at 3.81 Å and 4 Sr at 4.09 Å", "Sr2": "6 Si (4 at 3.20 and 2 at 3.44 Å), 6 Mg (4 at 3.30 and 2 at 3.55 Å) and 3 Sr (1 at 3.62 and 2 at 4.09 Å) [2 more Si at 3.96 Å]", "Mg": "4 Si (2 at 2.78 and 2 at 2.85 Å), 1 Mg at 2.96 Å and 5 Sr (2 at 3.30, 1 at 3.55 and 2 at 3.81 Å) [2 more Mg at 3.43 Å]", "Si1": "1 Si at 2.49 Å, 2 Mg at 2.78 Å and 6 Sr (4 at 3.20 and 2 at 3.36 Å)", "Si2": "6 Mg (2 at 2.78 and 4 at 2.85 Å) and 3 Sr (1 at 3.31 and 2 at 3.44 Å) [2 more Sr at 3.96 Å]"}, "lowest_mixture_of_other_formulas": [{"formula": "SrMgSi", "space_group": "P4/nmm", "share_of_atoms": 0.545, "formation_energy_eV_per_atom": -0.477, "structure_is_by_analogy": true}, {"formula": "SrMg2Si2", "space_group": "I4/mmm", "share_of_atoms": 0.455, "formation_energy_eV_per_atom": -0.382, "structure_is_by_analogy": true}], "energy_above_that_mixture_meV_per_atom": 17}, "structure": {"cell": {"a": 4.663, "b": 7.328, "c": 15.298}, "sites": [["Sr", "2a", 0, 0, 0], ["Sr", "4j", 0.5, 0, 0.3818], ["Mg", "8l", 0, 0.298, 0.3289], ["Si", "4h", 0, 0.1701, 0.5], ["Si", "4i", 0, 0, 0.2164]], "relaxed_in": "r²SCAN", "before_relaxation": {"source": "a calculated one from the Alexandria database", "space_group": "Immm", "cell": {"a": 4.68, "b": 7.334, "c": 15.33}, "sites": [["Sr", "2a", 0, 0, 0], ["Sr", "4j", 0.5, 0, 0.381], ["Mg", "8l", 0, 0.2983, 0.3288], ["Si", "4h", 0, 0.1698, 0.5], ["Si", "4i", 0, 0, 0.216]]}}, "notes_on_the_results": {"notes": ["The relaxed crystal is itself among the listed phases, one from Alexandria.", "No moments survive from a start with parallel spins.", "It has no gap, as the valence and conduction bands overlap, by at least 0.46 eV."]}, "run_times": {"relaxation_and_ground_state": ["The learned potential PET-MAD, first guess at the structure, which DFT may not use (11 atoms): 16 s on 4 vCPUs (AMD EPYC).", "r²SCAN single point, 3 runs (11 atoms): from 6 s (135 k-points, light settings) to 13 s (45 k-points, spin-polarised) on 4 vCPUs (AMD EPYC), summing to 27 s.", "r²SCAN single point (11 atoms, 432 k-points): 10 s on 16 vCPUs (AMD EPYC).", "r²SCAN relaxation (11 atoms, 135 k-points, 5 steps): 12 s on 4 vCPUs (Intel Xeon 6975P-C).", "r²SCAN single point with band energies, 2 runs (11 atoms, 200 k-points): 10 s (bands at 478 k-points) and 13 s (bands at 175 k-points) on 16 vCPUs.", "r²SCAN single point with band energies (11 atoms, 200 k-points, bands at 21 k-points): 11 s on 4 vCPUs (Intel Xeon Platinum 8488C).", "Together these used 13 vCPU-minutes."]}}